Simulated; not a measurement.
{"formula": "Ba3Y4O9", "space_group": "R32", "property": "phonon spectrum", "method": {"name": "harmonic phonons by finite displacements in r²SCAN", "program": "Our DFT code for the forces and phonopy 4.13 for the interpolation, with our own scripts for the force constants and sums", "known_error": "In our tests of r²SCAN, 11 of 136 crystals with a measured structure had an imaginary mode, and in 7 crystals whose lowest mode was at 20i to 73i cm⁻¹, VASP's lay within 9 cm⁻¹ of it."}, "notes": ["The force constants are from frozen waves at 4 distinct wavevectors, on a superlattice that is at least 12 Å across.", "The LO–TO splitting is from Born charges and ε∞ found by perturbation theory in our DFT code with r²SCAN.", "The optical frequencies at Γ are without the shift of the longitudinal modes.", "The zone's boundary is listed only where a wave doubles the cell.", "The dispersion's lines are in the reciprocal axes of the conventional cell, and run from Γ up to the wave that doubles the primitive cell. A point with * is interpolated, which is least sure for the lowest branches, and can make a real mode imaginary. At ζ = 0 the longitudinal modes have their shift for that direction.", "A negative frequency is an imaginary one.", "Wavevectors q are in the reciprocal axes of the conventional cell.", "The remaining notes are on the crystal's structure and ground state.", "The gap in r²SCAN is typically 20 to 30% too narrow, by our tests."], "caution": "Some of these results are doubtful; see the notes after them.", "structure": {"cell": {"a": 6.096, "c": 25.438}, "sites": [["Ba", "3a", 0, 0, 0], ["Ba", "6c", 0, 0, 0.4169], ["Y", "6c", 0, 0, 0.1565], ["Y", "6c", 0, 0, 0.2819], ["O", "9d", 0.4357, 0, 0], ["O", "18f", 0.0138, 0.5694, 0.4437]], "relaxed_in": "r²SCAN", "starting_structure": "a calculated one from the Materials Project"}, "values": {"has_imaginary_modes": true, "most_imaginary_frequency_cm-1": -16, "most_imaginary_at": "q = (0, 1/2, 1)", "highest_frequency_cm-1": 664, "optical_frequencies_at_gamma_cm-1": [12, 80, 80, 82, 82, 108, 110, 110, 116, 136, 148, 148, 157, 157, 166, 178, 178, 198, 218, 218, 228, 231, 231, 245, 252, 252, 257, 261, 285, 285, 319, 319, 327, 327, 389, 401, 436, 436, 476, 476, 483, 483, 541, 607, 663], "highest_longitudinal_frequency_at_gamma_cm-1": 664, "frequencies_at_zone_boundary_cm-1": {"q = (0, 1/2, 1)": [-16, 26, 52, 61, 79, 79, 82, 89, 93, 115, 117, 127, 146, 151, 160, 172, 177, 178, 184, 194, 200, 208, 213, 228, 232, 247, 256, 257, 258, 259, 273, 280, 306, 319, 322, 340, 363, 395, 413, 434, 470, 475, 482, 485, 555, 575, 607, 639], "q = (1/2, 0, 1/2)": [-4, 35, 46, 67, 74, 80, 84, 85, 93, 111, 120, 138, 140, 152, 158, 165, 176, 178, 180, 197, 198, 206, 216, 225, 229, 238, 248, 255, 257, 271, 287, 287, 304, 320, 326, 336, 376, 393, 403, 442, 459, 469, 476, 491, 556, 575, 625, 630], "q = (0, 0, 3/2)": [36, 42, 42, 58, 58, 97, 104, 104, 104, 108, 108, 127, 131, 131, 138, 160, 167, 167, 192, 193, 193, 200, 209, 209, 234, 235, 235, 247, 247, 285, 285, 292, 308, 308, 335, 335, 380, 389, 442, 442, 449, 463, 463, 491, 491, 597, 642, 648]}, "dispersion_cm-1": {"(ζ, 0, 0)": {"ζ = 0": [0, 0, 0, 12, 80, 82, 83, 87, 108, 110, 116, 121, 136, 148, 157, 157, 161, 166, 178, 178, 198, 218, 226, 228, 231, 239, 245, 252, 252, 257, 261, 285, 319, 319, 326, 327, 355, 389, 401, 436, 475, 476, 480, 483, 541, 583, 607, 663], "ζ = 3/4*": [16, 47, 59, 68, 76, 87, 89, 93, 98, 107, 114, 126, 132, 141, 148, 155, 170, 183, 186, 192, 196, 211, 214, 220, 229, 239, 244, 252, 265, 272, 280, 288, 301, 313, 328, 344, 361, 398, 407, 442, 460, 464, 484, 491, 525, 586, 624, 644], "ζ = 3/2": [-16, 26, 52, 61, 79, 79, 82, 89, 93, 115, 117, 127, 146, 151, 160, 172, 177, 178, 184, 194, 200, 208, 213, 228, 232, 247, 256, 257, 258, 259, 273, 280, 306, 319, 322, 340, 363, 395, 413, 434, 470, 475, 482, 485, 555, 575, 607, 639]}, "(ζ, ζ, 0)": {"ζ = 0": [0, 0, 0, 12, 80, 82, 83, 87, 108, 110, 116, 121, 136, 148, 157, 157, 161, 166, 178, 178, 198, 218, 226, 228, 231, 239, 245, 252, 252, 257, 261, 285, 319, 319, 326, 327, 355, 389, 401, 436, 475, 476, 480, 483, 541, 583, 607, 663], "ζ = 1/3*": [-7, 55, 58, 66, 66, 75, 76, 89, 96, 118, 124, 138, 149, 150, 159, 170, 174, 179, 181, 184, 198, 207, 212, 226, 231, 251, 253, 262, 264, 273, 278, 285, 296, 309, 329, 342, 360, 400, 404, 439, 468, 469, 479, 485, 567, 567, 624, 624], "ζ = 1/2": [-16, 26, 52, 61, 79, 79, 82, 89, 93, 115, 117, 127, 146, 151, 160, 172, 177, 178, 184, 194, 200, 208, 213, 228, 232, 247, 256, 257, 258, 259, 273, 280, 306, 319, 322, 340, 363, 395, 413, 434, 470, 475, 482, 485, 555, 575, 607, 639]}, "(0, 0, ζ)": {"ζ = 0": [0, 0, 0, 44, 80, 80, 83, 83, 108, 110, 110, 117, 145, 148, 148, 157, 157, 166, 178, 178, 198, 218, 218, 228, 231, 231, 248, 252, 252, 261, 285, 285, 319, 319, 327, 327, 389, 390, 436, 436, 446, 476, 476, 483, 483, 607, 614, 664], "ζ = 3/4*": [26, 26, 38, 65, 68, 68, 92, 99, 102, 109, 109, 125, 136, 141, 141, 160, 164, 166, 181, 188, 195, 213, 216, 217, 226, 236, 237, 246, 253, 281, 283, 288, 308, 316, 331, 333, 385, 390, 438, 440, 448, 468, 469, 487, 488, 600, 627, 659], "ζ = 3/2": [36, 42, 42, 58, 58, 97, 104, 104, 104, 108, 108, 127, 131, 131, 138, 160, 167, 167, 192, 193, 193, 200, 209, 209, 234, 235, 235, 247, 247, 285, 285, 292, 308, 308, 335, 335, 380, 389, 442, 442, 449, 463, 463, 491, 491, 597, 642, 648]}}, "density_of_states": {"bin_width_cm-1": 40, "percent_of_modes": [2, 10, 10, 10, 11, 10, 11, 7, 5, 4, 4, 5, 4, 2, 2, 3, 1], "percent_imaginary": 1.2}, "mean_frequency_cm-1": null, "zero_point_energy_meV_per_atom": null, "vibrational_entropy_J_per_K_mol_atoms": null, "isochoric_heat_capacity_J_per_K_mol_atoms": null}, "ground_state": {"method": "r²SCAN", "program": "our DFT code", "energy_above_hull_meV_per_atom": 24, "magnetic_order": "none"}, "notes_on_the_results": {"notes": ["There are imaginary modes at 2 of the 4 wavevectors that were calculated. The lowest calculated mode is 16i cm⁻¹ at q = (0, 1/2, 1). It has 94% of its kinetic energy on Ba, and moves the atoms mostly along c. Ba moves furthest. So the crystal would probably distort at 0 K, unless zero-point motion prevents it. Heat can make such a structure stable, which harmonic phonons can't show.", "The sums over the modes don't count as values, since they need every mode to be real. With every imaginary mode, which is 1.2% of all, taken as a real one of the same size, the sums over the zone give a mean frequency of 258 cm⁻¹, a zero-point energy of 47.9 meV per atom, and at 298 K an entropy of 27.7 and a heat capacity of 21.3 J/(K·mol of atoms).", "The remaining notes are on the crystal's structure and ground state.", "The crystal's relaxation began in space group R3 with 16 atoms in the primitive cell, and ended within 0.03 Å of the higher symmetry of space group R32."]}, "run_times": {"this_property": ["Our DFT code, r²SCAN single point, 78 runs: from 12 s (16 atoms, 32 k-points) to 39 s (32 atoms, 16 k-points) on 4 vCPUs (AMD EPYC), summing to 34 min.", "Our DFT code, r²SCAN DFPT permittivity and Born charges with their ground state (16 atoms, 32 k-points, further k-points of its own for the field's response): 13 s on 16 vCPUs (AMD EPYC).", "phonopy, phonon spectrum and thermal properties from given force constants (16 atoms): 3 s on 4 vCPUs (AMD EPYC).", "phonopy, phonon density of states from given force constants (16 atoms): 4 s on 4 vCPUs (Intel Xeon).", "phonopy, phonon dispersion from given force constants (16 atoms): 2 s on 4 vCPUs (Intel Xeon).", "Together these used 2.3 vCPU-hours."]}}